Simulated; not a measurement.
{"property": "capture of carriers at a defect's level", "host": "monoclinic HfO₂", "formula": "HfO2", "space_group": "P2_1/c", "defect": "Y on a site of Hf next to an interstitial Cu", "symbol": "Y_Hf–Cu_i", "level": "(-1/-2)", "series": ["Capture at the levels of Y_Hf–Cu_i in monoclinic HfO₂", "Capture at the (-1/-2) level of Y_Hf in monoclinic HfO₂, alone and with a neighbouring defect", "Capture at the (-1/-2) level of Cu_i in monoclinic HfO₂, alone and with a neighbouring defect"], "method": "Every value is calculated by DFT, and not measured, in our plane-wave PAW DFT code. Each is under its method's name: the screened hybrid HSE06; DD-r²SCAN, which is r²SCAN with a share of 1/ε∞ = 0.22 of unscreened exact exchange; the middle-range hybrid HISS; or plain r²SCAN, whose gap is too narrow. The cell has 144 sites, on r²SCAN's lattice, with one mean-value k-point and smooth cutoffs centred on 510 eV (HSE06 and HISS) and 540 eV (DD-r²SCAN and r²SCAN). Each charge's start came from a search of many sites, shapes and spins in r²SCAN and HSE06, on an earlier build. HSE06 relaxed those starts. To find two states that a downhill path joins, one charge's structure is then given the other charge and relaxed. Each method relaxed both states at those spins, and followed each along the line through the minima, with closed shells kept unpolarised. Lower electronic states were searched for at both minima's structures, and not at the other points. The points take a looser SCF tolerance than the default, which moved a test's energy by under 0.2 meV. Where the carrier leaves its orbital on the defect, the difference of the two curves is extended as a straight line. Levels have Kumagai and Oba's correction (Phys. Rev. B 89, 195205), and count from that method's own band edges. The ions beyond the cell are added, as a second vibration that a point charge displaces, to the relaxation energies, Huang–Rhys factors, light, barriers and cross-sections. Cross-sections follow Alkauskas, Yan and Van de Walle (Phys. Rev. B 90, 075202), on each method's anharmonic curves. All take HSE06's electron–phonon coupling with the bands within 26 meV of the edge, uncorrected for the cell's charge, and a point charge's Sommerfeld factor at HSE06's harmonic mean mass. That analysis is by our own code. There is no spin–orbit coupling, dispersion term, vibrational entropy or narrowing of the gap by vibrations.", "lab_check": {"result": "This kind missed most of the marks that were set before it was compared with measurements. Only its levels passed. The figures are HSE06's, mostly for Si, Ge and GaN, and no gate oxide or silicon nitride was checked.", "levels": "Passed in HSE06 and DD-r²SCAN, and missed in the other two. 55 of 57 were found, and missed by 0.13 eV on average (10% of the gap), and by up to 0.67. DD-r²SCAN's missed by 0.13, HISS's by 0.18 and r²SCAN's by 0.28. Differences within a host missed by 0.14 eV, which is 90% of their mean size, though those over 0.2 eV had the right sign in 93% of pairs. The only three in oxides (Ga₂O₃ and ZnO) were all about 0.4 eV too shallow (34 to 71% of their depth). HSE06's gaps of GaN and AlN are 8% too narrow, and the other hybrids' 5 to 16% too wide. Oxides' gaps may be further off.", "relaxation_energies": "Missed. 20 were too large by 0.17 eV on average (53% of the measured mean), as an offset and not a factor, and the other hybrids' were larger still. In GaN about 0.07 eV of that comes from how the measured ones are defined. Changes within a host were good to 28%, and those over 0.1 eV had the right sign in 96% of pairs. Ten phonon energies were 37% too low, largely as they leave out the ions beyond the cell.", "light": "Missed. All 16 energies were too low, by 0.45 eV on average (17%; DD-r²SCAN's missed by 12% and HISS's by 11%) and by up to 1.3 in ZnO, though changes over 0.2 eV within a host all had the right sign. Ten widths in GaN were within 11% on average, but their order was unreliable.", "cross_sections": "Missed badly. 30 of 44 got a value. The 16 that release under three times their relaxation energy were off by a median factor of 10, and by up to 10⁵. The other 14 were off by a median factor of about 6,000, and by up to 10¹⁰ or more, nearly all too low, as were all 7 at attractive centres.", "barriers": "Missed. The cross-sections' own had a value for only 11, which missed by 0.02 eV on average, or as much as their size. Of the 16 classical barriers on the curves, 8 were under 0.1 eV, and the rest were 0.12 to 2.3 eV. So a high barrier or a small cross-section here doesn't show that the real capture is slow."}, "known_error": "A random sample, of 69 levels of 25 defects, was repeated in HSE06 in a cell about twice as large, at one k-point. In gaps over 2 eV the levels moved by 0.3% of the gap on average, the relaxation energies by 1.5% of their mean and the barriers by 5% of theirs. In narrower gaps those were 1.3%, 7% and 27%, the last mostly in a few cases. Cross-sections typically moved under twofold, but at worst by over 10⁵ (in Ge). By the later, fuller set of those repeats, about one in nine distances between the minima, and one in seven Huang–Rhys factors, moved by 10% or more. Searching 26 crossings in all coordinates changed their barriers by about 20% of their mean, and lowered 5 by over 0.1 eV. In a small cell, VASP's HSE06 repeated 172 sums of the two relaxation energies to 0.3% of their mean in the wider gaps, and to 0.5% in the narrower. In one more it ended in another electronic state, and was 55% higher. A barrier that rests on an extended curve is rough. Searching 61 defects again, with three times the random moves, found a lower state at 7 of their 183 stable charges (4%).", "definitions": "Q is the mass-weighted distance along the straight line from the higher charge's minimum (x = 0) to the lower's (x = 1). A charge's relaxation energy is its energy at the other's structure above its own minimum. Its phonon energy is from the cell's curvature along Q about that minimum, and its Huang–Rhys factor counts the phonons in its relaxation. A barrier on the curves is the least classical energy at which the two states meet, with the carrier at its band's edge. Tunnelling or a crossing off the line can make a real activation energy far lower, and a repulsive centre's field adds to it. Marcus's is (released − λ)²/4λ, for the mean relaxation energy λ, where the two are within twofold. A capture is inverted if it releases more than the final charge's relaxation energy. Light's energies are vertical ones, between the level and that band's edge. They're given where they lie in the gap and both charges keep the carrier on the defect, and don't show that it glows. A width is at half height, for a Gaussian. It takes one vibration along the line for all those in the cell, and so is narrower than they would give wherever soft and stiff ones both take part. A cross-section is for direct capture by many phonons alone, into one final structure, and is the coefficient over √(3kT/m), with the density-of-states mass. It leaves out capture through excited or hydrogen-like states, other vibrations, Auger capture and light, so a real one can be far larger. The carrier is taken to be in its band, though many oxides trap holes by themselves. A host's atom between the sites, with an empty site beside it, has sometimes just swung aside by about 1 Å, with its bonds whole. A small v is a vacancy.", "notes_with_values_in_HSE06_unless_they_name_another_method": ["In this host HSE06 traps a hole with no defect, about 0.11 eV from its band's edge. So a defect binds one only by as much as its level is deeper than that.", "Some of these results are doubtful; see the notes after them."], "band_gap_eV": {"HSE06": 5.72, "DD-r²SCAN": 6.58, "HISS": 6.58, "r²SCAN": 4.59}, "level_above_valence_band_eV": {"HSE06": 4.88, "DD-r²SCAN": 5.41, "HISS": 5.62, "r²SCAN": 4.04}, "distance_between_the_minima_u½Å": {"HSE06": 2.55, "DD-r²SCAN": 2.55, "HISS": 2.57, "r²SCAN": 2.6}, "longest_move_of_an_atom_Å": {"HSE06": 0.15, "DD-r²SCAN": 0.15, "HISS": 0.15, "r²SCAN": 0.16}, "part_of_each_relaxation_energy_from_ions_beyond_the_cell_eV": 0.28, "states": [{"charge": -1, "net_spin_μB": 1, "structure_in_HSE06": "One Cu lies between the sites, with 4 O at 1.94 to 2.40 Å and 4 Hf at 2.59 to 2.74 Å. One Y lies on a 7-fold site of Hf, with 7 O at 2.15 to 2.37 Å. Those two atoms are 3.02 Å apart.", "relaxation_energy_eV": {"HSE06": 1.0, "DD-r²SCAN": 1.03, "HISS": 1.07, "r²SCAN": 0.95}, "phonon_energy_meV": {"HSE06": 30, "DD-r²SCAN": 30, "HISS": 31, "r²SCAN": 28}, "Huang_Rhys_factor": {"HSE06": 28.0, "DD-r²SCAN": 28.0, "HISS": 29.0, "r²SCAN": 27.0}}, {"charge": -2, "net_spin_μB": 0, "structure_in_HSE06": "One Cu lies between the sites, with 4 O at 1.94 to 2.46 Å and 5 Hf at 2.56 to 2.82 Å. One Y lies on a 7-fold site of Hf, with 7 O at 2.15 to 2.37 Å. Those two atoms are 2.95 Å apart.", "relaxation_energy_eV": {"HSE06": 0.95, "DD-r²SCAN": 0.99, "HISS": 1.03, "r²SCAN": 0.87}, "phonon_energy_meV": {"HSE06": 31, "DD-r²SCAN": 32, "HISS": 32, "r²SCAN": 29}, "Huang_Rhys_factor": {"HSE06": 25.0, "DD-r²SCAN": 26.0, "HISS": 27.0, "r²SCAN": 23.0}}], "electron_capture": {"reaction": "Y_Hf–Cu_i(-1) + e⁻ → Y_Hf–Cu_i(-2)", "centre": "repulsive", "energy_released_eV": {"HSE06": 0.84, "DD-r²SCAN": 1.17, "HISS": 0.95, "r²SCAN": 0.55}, "barrier_rests_on_an_extended_curve_in": "DD-r²SCAN", "barrier_on_the_curves_eV": {"HSE06": 0.0, "DD-r²SCAN": 0.01, "HISS": 0.0, "r²SCAN": 0.03}, "Marcus's_barrier_eV": {"HSE06": 0.0, "DD-r²SCAN": 0.01, "HISS": 0.0, "r²SCAN": 0.04}, "emitted_light_eV": {"DD-r²SCAN": 0.18}, "absorbed_light_that_frees_the_carrier_eV": {"HSE06": 1.84, "DD-r²SCAN": 2.21, "HISS": 2.02, "r²SCAN": 1.5}, "direct_multiphonon_cross_section_at_300_K_cm²": {"HSE06": 2e-16, "DD-r²SCAN": 1.9e-16, "HISS": 2.1e-16, "r²SCAN": 7.1e-17}, "its_range_among_the_hybrids_in_decades": 0.0, "in_HSE06": {"coupling_eV_per_u½Å": 0.037, "coupling_taken_at": "Y_Hf–Cu_i(-2)", "Sommerfeld_factor_at_300_K": 0.009, "coefficient_at_300_K_cm³_per_s": 1.8e-09, "cross_section_cm²": {"150 K": 5.7e-17, "450 K": 3.1e-16}, "its_activation_energy_near_300_K_eV": 0.04}}, "hole_capture": {"reaction": "Y_Hf–Cu_i(-2) + h⁺ → Y_Hf–Cu_i(-1)", "centre": "attractive", "energy_released_eV": {"HSE06": 4.88, "DD-r²SCAN": 5.41, "HISS": 5.62, "r²SCAN": 4.04}, "barrier_on_the_curves_eV": {"HSE06": "over 2.5", "DD-r²SCAN": "over 2.5", "HISS": "over 2.5", "r²SCAN": "over 2.5"}, "Marcus's_barrier_eV": {"HSE06": "over 2.5", "DD-r²SCAN": "over 2.5", "HISS": "over 2.5", "r²SCAN": "over 2.5"}, "emitted_light_eV": {"HSE06": 3.88, "DD-r²SCAN": 4.37, "HISS": 4.55, "r²SCAN": 3.09}, "its_width_at_0_K_eV": {"HSE06": 0.5, "DD-r²SCAN": 0.51, "HISS": 0.52, "r²SCAN": 0.49}, "absorbed_light_that_frees_the_carrier_eV": {"DD-r²SCAN": 6.4}, "doubts_on_the_cross_section": "In HSE06 the capture releases over three times its relaxation energy, where one vibration gives far too little, and other routes usually take over. An attractive centre often captures much faster through its hydrogen-like states.", "direct_multiphonon_cross_section_at_300_K_cm²": {"HSE06": "under 1e-24", "DD-r²SCAN": "under 1e-24", "HISS": "under 1e-24", "r²SCAN": "under 1e-24"}, "in_HSE06": {"coupling_eV_per_u½Å": 0.017, "coupling_taken_at": "Y_Hf–Cu_i(-1)", "Sommerfeld_factor_at_300_K": 30.0}}, "agreement_between_methods": {"the_level_lies": {"in the gap's upper half": "HSE06, DD-r²SCAN, HISS and r²SCAN"}, "the_lower_barrier_on_the_curves_is": {"the electron's": "HSE06, DD-r²SCAN, HISS and r²SCAN"}, "the_electron's_capture_is": {"not inverted": "HSE06, HISS and r²SCAN", "inverted": "DD-r²SCAN"}, "the_hole's_capture_is": {"inverted": "HSE06, DD-r²SCAN, HISS and r²SCAN"}, "range_of_λ_among_the_hybrids_as_percent_of_its_mean": 7}, "atoms_in_HSE06": {"orbital_that_takes_the_carrier": "By Löwdin's projections at x = 0.5 and one k-point, which can make like atoms differ, it has 19% on Hf1 (mostly d), 18% on Cu1 (mostly s), 16% on Hf3 (mostly d), 11% on Hf4 (mostly d) and 6% on O1 (mostly p), and 4% on the half of the atoms that is furthest from the defect.", "bonds_and_near_distances_that_change_most_Å_from_-1_to_-2": ["O5–Cu1 2.222 → 2.426", "Hf3–Cu1 2.686 → 2.576", "Hf5–O5 2.088 → 2.017", "Hf3–O11 2.197 → 2.261", "Hf1–O12 2.137 → 2.199", "O1–Cu1 1.941 → 1.998"], "columns": "atom | place at x = 0, in Å from the defect's middle | move to x = 1, in Å | moments at x = 0 and 1, in μB | Bader charges likewise", "nearest_atoms": ["Cu1 | -0.06 0.23 -1.49 | -0.05 -0.06 0.05 | 0.21 0.00 | 0.29 -0.08", "Y1 | 0.06 -0.23 1.49 | 0.00 -0.01 -0.01 | 0.01 0.00 | 2.25 2.25", "O1 | -0.92 -1.12 -0.39 | -0.09 -0.08 0.08 | 0.07 0.00 | -1.32 -1.33", "O2 | -1.26 1.75 -1.39 | 0.00 -0.03 0.01 | 0.00 0.00 | -1.35 -1.35", "O3 | -1.15 -1.83 2.25 | -0.01 0.02 0.04 | 0.00 0.00 | -1.36 -1.36", "O4 | -1.79 0.87 1.13 | 0.00 -0.01 0.01 | 0.00 0.00 | -1.37 -1.37", "O5 | 1.66 1.30 -2.42 | 0.08 0.09 -0.04 | 0.07 0.00 | -1.40 -1.40", "O6 | 0.79 1.30 2.94 | 0.00 -0.01 0.00 | 0.00 0.00 | -1.42 -1.42", "O7 | 1.70 -1.41 0.40 | 0.01 -0.01 0.02 | 0.01 0.00 | -1.42 -1.42", "O8 | 1.25 -1.33 3.15 | 0.00 0.00 0.00 | 0.00 0.00 | -1.42 -1.42", "O9 | 1.20 1.39 0.20 | 0.00 0.03 0.04 | 0.01 0.00 | -1.41 -1.41", "Hf1 | 0.99 -0.27 -3.81 | 0.00 0.03 0.08 | 0.17 0.00 | 2.63 2.57", "Hf2 | -2.55 0.16 -0.66 | 0.00 -0.03 0.02 | 0.01 0.00 | 2.71 2.69", "O10 | -0.18 -1.86 -3.16 | 0.02 -0.04 -0.04 | 0.04 0.00 | -1.36 -1.36", "Hf3 | 0.53 -2.38 -1.22 | -0.01 0.06 -0.02 | 0.13 0.00 | 2.66 2.57", "Hf4 | 2.71 0.16 -0.76 | -0.07 0.00 -0.03 | 0.08 0.00 | 2.71 2.65", "O11 | 1.15 -3.89 0.24 | 0.01 0.00 0.01 | 0.00 0.00 | -1.41 -1.41", "Hf5 | 3.19 2.35 -3.37 | 0.04 0.01 -0.03 | 0.02 0.00 | 2.76 2.74", "O12 | 0.21 -0.89 -5.69 | 0.00 0.01 0.01 | 0.00 0.00 | -1.36 -1.36"]}, "curves_in_HSE06": {"columns": "x | Q in u½Å | the cell's energy in eV above its own minimum, of Y_Hf–Cu_i(-1) | of Y_Hf–Cu_i(-2). Brackets mark a point that the curve leaves out, as one charge's electrons are changing their state there or before it, and a dash one that wasn't obtained.", "points": ["-2.95 | -7.53 | (4.085) | –", "-1.71 | -4.36 | (1.057) | –", "-0.97 | -2.47 | 0.548 | (1.739)", "-0.45 | -1.14 | 0.131 | (1.244)", "0.00 | 0.00 | 0.000 | 0.670", "0.25 | 0.64 | 0.043 | 0.392", "0.50 | 1.27 | 0.175 | 0.180", "0.75 | 1.91 | 0.399 | 0.046", "1.00 | 2.55 | 0.716 | 0.000", "1.44 | 3.67 | 1.503 | 0.148", "1.88 | 4.79 | 2.588 | 0.607", "2.33 | 5.93 | 3.994 | 1.405", "2.79 | 7.12 | 5.787 | 2.603"]}, "host_crystal": {"primitive_cell_Å": ["5.1136 0.0000 -0.0068", "0.0000 5.1816 0.0000", "-0.8647 0.0000 5.2237"], "supercell_matrix": [[-1, 2, -1], [1, 2, 1], [2, -1, -1]], "nearest_image_Å": 12.4, "means_over_directions_in_r²SCAN": {"optical_permittivity": 4.55, "static_permittivity": 17.6, "mean_longitudinal_optical_phonon_meV": 83}, "masses_of_one_band_and_valley_in_HSE06": {"electron": {"density_of_states": 1.6, "harmonic_mean": 1.3}, "hole": {"density_of_states": 3.1, "harmonic_mean": 2.7}}}, "notes_on_the_results": {"notes_with_values_in_HSE06_unless_they_name_another_method": ["Y_Hf–Cu_i(-1) is never the lowest charge (a negative U), by at least 0.17 eV: 0 and -2 are equal at 5.04 eV from the valence band's edge."]}, "run_times": ["HSE06 relaxation and search for lower electronic states in our DFT code, 3 runs (145 atoms): 33 to 49 s each on one H100.", "HSE06 in our DFT code: both charges' relaxations, the points of both curves, and the searches for lower electronic states (145 atoms): 250 s on one H100.", "HSE06 relaxation of the perfect supercell, and band edges in the primitive cell, in our DFT code (144 atoms): 19 s on one H200.", "HSE06 electron–phonon couplings with the band edges in our DFT code (145 atoms): 162 s on one H100.", "DD-r²SCAN in our DFT code: both charges' relaxations, the points of both curves, and the searches for lower electronic states (145 atoms): 373 s on one H100.", "DD-r²SCAN relaxation of the perfect supercell, and band edges in the primitive cell, in our DFT code (144 atoms): 17 s on one H200.", "HISS in our DFT code: both charges' relaxations, the points of both curves, and the searches for lower electronic states (145 atoms): 328 s on one H100.", "HISS relaxation of the perfect supercell, and band edges in the primitive cell, in our DFT code (144 atoms): 49 s on one H200.", "r²SCAN in our DFT code: both charges' relaxations, the points of both curves, and the searches for lower electronic states (145 atoms): 1,715 s on 32 vCPUs (Intel Xeon Platinum 8488C).", "r²SCAN relaxation of the perfect supercell, and band edges in the primitive cell, in our DFT code (144 atoms): 20 s on 32 vCPUs (AMD EPYC)."]}